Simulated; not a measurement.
{"formula": "Zr4AuZnC2", "space_group": "P-6m2", "property": "electric field gradients and quadrupole couplings", "method": {"name": "r²SCAN", "program": "dft", "known_error": "These runs use's own PAW data, which differ from the ground state's."}, "notes": ["The gradients are for atoms at rest. Vzz is the tensor's principal value of largest size. A coupling is the size of eQVzz/h, for the isotope's tabulated quadrupole moment Q (Stone, IAEA, INDC(NDS)-0833, 2021). A site's number counts its element's sites in the structure's order.", "Spin–orbit coupling is left out, which can move the gradients at and beside Au. In our tests it moved some heavy elements' by next to nothing, and Bi's in Bi₂Se₃ by over half.", "At Zr1, Zr2, Zn and C, a coarser mesh of k-points may change the gradient by up to a quarter, or by 0.04 × 10²¹ V/m² where it is small."], "structure": {"cell": {"a": 3.326, "c": 14.218}, "sites": [["Zr", "2g", 0, 0, 0.3381], ["Zr", "2h", "1/3", "2/3", 0.1575], ["Au", "1a", 0, 0, 0], ["Zn", "1d", "1/3", "2/3", 0.5], ["C", "2i", "2/3", "1/3", 0.2491]], "relaxed_in": "r²SCAN", "starting_structure": "a calculated one from the Open Quantum Materials Database"}, "values": {"sites": {"Zr1": {"Vzz_1e21_V_per_m2": 4.5, "asymmetry": 0.0, "isotope": "91Zr", "quadrupole_coupling_size_MHz": 19.2, "highest_NQR_line_MHz": 5.75}, "Zr2": {"Vzz_1e21_V_per_m2": 0.57, "asymmetry": 0.0, "isotope": "91Zr", "quadrupole_coupling_size_MHz": 2.41, "highest_NQR_line_MHz": 0.723}, "Au": {"Vzz_1e21_V_per_m2": -24.6, "asymmetry": 0.0, "Vzz_axis": "along c", "isotope": "197Au", "quadrupole_coupling_size_MHz": 325, "highest_NQR_line_MHz": 162}, "Zn": {"Vzz_1e21_V_per_m2": -12.0, "asymmetry": 0.0, "isotope": "67Zn", "quadrupole_coupling_size_MHz": 35.5, "highest_NQR_line_MHz": 10.6}, "C": {"Vzz_1e21_V_per_m2": 0.07, "asymmetry": 0.0}}}, "ground_state": {"method": "r²SCAN", "program": "dft", "energy_above_hull_meV_per_atom": 100, "magnetic_order": "none"}, "notes_on_the_results": {"notes": ["By Löwdin's projections in the DFT code, Au's d orbitals hold 9.60 electrons, and dxy + dx²−y² − (dxz + dyz)/2 − dz² is +0.07, with z along the axis of Vzz. These counts move charge from anions to cations, so they compare only between sites with like neighbours, and to about 0.03 electron. A positive imbalance makes Vzz more positive, but uneven p orbitals, which aren't counted, often outweigh it.", "The gradient at Au is less sure than the known error says. Those of linear gold(I) were 11 to 38% too small, and those of square-planar gold(III) up to 1.9 mm/s off, most of all where the measured one is near zero."]}, "run_times": {"this_property": ["r²SCAN single point with electric field gradients (8 atoms, 3,750 k-points): 99 s on 4 vCPUs (Intel Xeon).", "r²SCAN single point with electric field gradients on a coarser k-mesh as a check (8 atoms, 1,805 k-points): 65 s on 4 vCPUs (Intel Xeon).", "r²SCAN single point (8 atoms, 900 k-points): 33 s on 4 vCPUs (Intel Xeon).", "Together these used 13 vCPU-minutes."]}}